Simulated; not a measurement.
{"material": "amorphous SiO₂/largely crystalline HfO₂ with an oxide layer of 50% Ca and 50% Zr", "family": "dipole layers between amorphous silica and largely crystalline hafnia", "design": {"dopant": "Zr", "codopant": "Ca", "share": 50}, "added_cations_1e14_per_cm2": {"Ca": 3.63, "Zr": 3.63}, "method": "Learned potentials made this structure. NEP89 quenched the two films, and PET-MAD relaxed them, and then, with every mass set to 25 u, melted the middle of the stack at 5000 K, held it at 3200 K for 4.5 ps, cooled it to 1400 K in 9 ps and then to 100 K, and relaxed it. r²SCAN at 500 eV (PAW, Γ point, dipole correction) then relaxed it for up to 12 steps, towards 0.12 eV/Å. Atoms tagged 0 stayed where the potentials put them, and those tagged 2 moved as one body. The undoped stacks' and crystalline oxides' values were calculated beforehand in the DFT code, with the same PAW files. A threshold shift is the vacuum step of a blank, which is the same stack with a layer of HfO₂, less this stack's.", "check_against_measurements": "This method missed its check: for six elements, differences between mean shifts were 0.32 V off, where 0.25 was allowed and predicting no change gives 0.44. That supports a large change's direction, and not its size. The other quantities are unchecked. No measured shift was compared for Ca. No measured shift was compared for Zr.", "limits": "There is no silicon channel, gate metal or fixed charge, and the layer was put at the interface by hand. The potentials have no explicit long-range electrostatics. PET-MAD's energies favour large dipoles more than r²SCAN's do, so it probably exaggerates differences between layers. The slab's free faces can set its gap. The melt's height is fixed by an assumed volume for each oxide, which the added thickness mostly repeats.", "note": "This is one small glass. Its step scatters from glass to glass by 0.6 to 1.2 V, depending on the layer, so only the mean of many is a prediction. A state's shares are as the DFT code divides it among the atoms, and another division would give other shares.", "zero_of_the_shifts": "The blank only adds HfO₂ to HfO₂, which should shift nothing, yet its vacuum step lies 0.26 ± 0.05 V from that of the stack with no layer, for an unknown cause. So the zero of these shifts is unsure by about that much, and those from the blank were mostly more negative than the measured ones.", "threshold_shift_of_all_cells_V": {"mean": -0.482, "standard_error": 0.075, "cells": 127, "mean_from_the_stack_with_no_layer": -0.213}, "r2SCAN": {"vacuum_step_hafnia_less_silica_eV": -1.143, "slab_gap_eV": 4.523, "highest_filled_state_shares": {"O": 0.96, "Si": 0.0, "Hf": 0.04, "Zr": 0.0, "Ca": 0.0}, "lowest_empty_state_shares": {"O": 0.38, "Si": 0.0, "Hf": 0.39, "Zr": 0.21, "Ca": 0.01}, "threshold_shift_V": 0.192, "largest_force_left_eV_per_angstrom": 0.116, "dopants": {"Ca": {"effective_coordination_number": 5.59, "oxygen_bond_angstrom": 2.357, "share_of_its_oxygens_on_Si": 0.42, "share_of_its_oxygens_on_Hf": 0.58}, "Zr": {"effective_coordination_number": 4.79, "oxygen_bond_angstrom": 2.06, "share_of_its_oxygens_on_Si": 0.38, "share_of_its_oxygens_on_Hf": 0.67}}, "Si_O_Si_bridges": 42, "oxygens_on_one_Si": 12, "O_O_bonds": 0}, "structure_from_the_learned_potentials": {"cell_angstrom": [10.5, 10.5, 29.0], "elements": "O O O O Si O O Si O O O Si O O Si O O Si O O O O O O O O O O Si O Si O Si O O Si O Si O O O O Si O Si O O Si O O Si Si Si O O Si O O O O O Si Si O Si Si O Si Si Si O O O O O O O O O O Hf Hf Hf Hf Hf O Hf O O Hf Hf O O O O O O O O Hf O O O Hf Hf O Hf O O Hf Hf O Hf O O Hf O O O O O O Hf O O Hf Hf Hf O O Hf Hf Hf O Hf O O O O O O O O O O Zr O Ca Zr Ca O O Ca O O O Zr O O O Zr O O Ca", "tags": "01000010101100001000110010110110011101110110101010101000111111100011011021212121222121112212122222112212122111122221211112211211211122221111122111111111111111111111", "positions_angstrom": [[1.927, 1.31, 7.717], [6.821, 0.346, 11.671], [3.949, 4.829, 5.946], [0.362, 1.265, 5.596], [1.901, 1.433, 6.084], [4.692, 8.739, 5.461], [6.289, 6.954, 11.856], [2.369, 4.428, 6.075], [9.625, 1.747, 11.166], [0.579, 6.617, 7.519], [10.15, 7.847, 10.059], [6.187, 6.865, 10.251], [9.398, 4.539, 7.296], [5.057, 4.369, 8.146], [8.849, 8.543, 6.141], [2.846, 0.21, 5.569], [9.146, 2.596, 15.366], [0.757, 1.27, 8.833], [10.086, 7.746, 5.42], [2.122, 8.178, 5.94], [8.66, 9.921, 9.775], [7.704, 6.082, 13.99], [7.41, 8.107, 5.508], [7.438, 3.297, 8.522], [4.22, 0.863, 11.665], [5.612, 6.641, 6.755], [1.179, 6.661, 11.912], [9.405, 10.049, 12.252], [5.364, 5.053, 6.715], [0.194, 3.902, 12.227], [3.074, 1.209, 12.74], [6.166, 9.104, 7.58], [8.04, 3.655, 7.045], [1.828, 2.034, 12.052], [0.051, 5.334, 9.684], [8.818, 8.375, 9.293], [9.86, 1.13, 8.028], [10.382, 1.856, 16.082], [2.397, 10.367, 13.359], [0.919, 2.665, 9.686], [2.357, 2.89, 5.522], [7.569, 7.463, 9.695], [7.686, 7.007, 12.699], [6.804, 4.389, 6.234], [0.501, 2.665, 11.282], [1.598, 4.3, 7.531], [0.902, 8.083, 14.271], [5.981, 8.136, 6.272], [5.729, 2.55, 10.277], [1.528, 5.65, 5.321], [5.573, 0.982, 10.805], [9.491, 1.085, 6.441], [6.097, 3.818, 9.296], [8.904, 10.156, 5.99], [3.611, 9.394, 7.767], [0.962, 7.053, 6.002], [3.021, 6.57, 14.144], [7.64, 8.579, 13.158], [6.234, 5.236, 10.08], [0.672, 0.086, 9.976], [3.659, 2.143, 13.908], [7.828, 10.154, 12.798], [1.515, 6.775, 13.522], [8.875, 8.168, 7.715], [4.966, 9.235, 8.658], [0.256, 5.11, 8.034], [9.021, 6.392, 11.861], [10.372, 6.467, 10.898], [3.306, 9.262, 6.168], [9.722, 0.16, 10.776], [5.298, 0.046, 9.514], [8.444, 2.309, 6.221], [2.469, 6.588, 23.617], [2.468, 0.21, 20.008], [2.464, 1.339, 23.62], [2.4, 4.993, 16.28], [5.966, 9.028, 23.676], [2.274, 2.673, 19.556], [4.214, 1.378, 21.666], [4.339, 7.97, 17.624], [9.467, 5.217, 22.146], [4.217, 2.632, 23.25], [0.718, 7.88, 23.248], [9.284, 4.201, 18.28], [7.715, 7.881, 23.247], [0.72, 10.204, 18.273], [0.849, 6.792, 19.552], [9.38, 0.205, 19.998], [7.716, 1.381, 21.665], [0.717, 2.63, 23.248], [0.609, 1.368, 19.533], [2.467, 9.029, 23.679], [2.501, 5.411, 19.983], [0.718, 4.102, 21.86], [0.713, 1.38, 21.664], [2.467, 3.78, 23.677], [9.465, 6.585, 23.618], [7.714, 6.631, 21.663], [4.226, 5.355, 18.115], [2.55, 9.316, 18.248], [5.965, 6.587, 23.618], [9.467, 3.776, 23.671], [1.581, 7.493, 17.602], [2.469, 10.467, 22.151], [9.384, 9.295, 17.892], [5.966, 1.338, 23.62], [5.966, 5.217, 22.147], [5.892, 2.744, 19.392], [9.348, 5.47, 19.97], [7.598, 6.776, 19.555], [4.14, 1.607, 19.516], [7.716, 9.354, 21.86], [5.967, 10.467, 22.15], [9.467, 9.025, 23.671], [5.967, 3.779, 23.674], [7.73, 1.591, 19.547], [4.214, 6.628, 21.661], [9.69, 7.963, 16.415], [7.525, 8.136, 17.9], [5.893, 8.064, 19.753], [5.958, 5.574, 20.101], [4.216, 4.102, 21.86], [4.216, 7.879, 23.248], [9.668, 7.916, 19.349], [6.014, 10.266, 16.26], [7.717, 2.632, 23.248], [5.97, 9.495, 18.184], [5.912, 3.841, 17.573], [4.217, 9.352, 21.861], [0.65, 5.208, 18.191], [2.523, 4.214, 18.261], [4.326, 6.804, 19.594], [9.468, 10.467, 22.148], [0.72, 9.353, 21.861], [2.467, 5.217, 22.147], [7.716, 4.103, 21.859], [6.018, 0.249, 19.923], [7.69, 0.547, 14.106], [2.568, 7.986, 19.824], [2.5, 9.81, 16.184], [5.558, 5.468, 16.011], [9.467, 1.335, 23.62], [0.716, 6.628, 21.663], [9.411, 5.142, 16.343], [1.186, 1.74, 15.133], [0.443, 6.374, 16.237], [7.487, 5.32, 18.09], [4.145, 1.149, 15.912], [7.471, 1.199, 15.98], [2.003, 3.656, 14.0], [9.487, 2.736, 19.748], [0.281, 2.505, 17.551], [9.17, 4.397, 13.861], [5.018, 7.834, 9.591], [0.634, 5.588, 14.279], [3.98, 2.824, 17.691], [3.896, 6.383, 16.15], [4.162, 0.124, 18.137], [7.826, 2.783, 17.777], [9.849, 0.265, 16.144], [1.163, 10.014, 14.844], [7.811, 0.213, 17.956], [6.035, 2.573, 16.009], [7.63, 6.662, 16.108]]}, "structure_after_r2SCAN": {"cell_angstrom": [10.5, 10.5, 29.0], "elements": "O O O O Si O O Si O O O Si O O Si O O Si O O O O O O O O O O Si O Si O Si O O Si O Si O O O O Si O Si O O Si O O Si Si Si O O Si O O O O O Si Si O Si Si O Si Si Si O O O O O O O O O O Hf Hf Hf Hf Hf O Hf O O Hf Hf O O O O O O O O Hf O O O Hf Hf O Hf O O Hf Hf O Hf O O Hf O O O O O O Hf O O Hf Hf Hf O O Hf Hf Hf O Hf O O O O O O O O O O Zr O Ca Zr Ca O O Ca O O O Zr O O O Zr O O Ca", "tags": "01000010101100001000110010110110011101110110101010101000111111100011011021212121222121112212122222112212122111122221211112211211211122221111122111111111111111111111", "positions_angstrom": [[1.927, 1.31, 7.717], [6.718, 0.383, 11.601], [3.949, 4.829, 5.946], [0.362, 1.265, 5.596], [1.901, 1.433, 6.084], [4.692, 8.739, 5.461], [6.122, 6.982, 11.791], [2.369, 4.428, 6.075], [9.471, 1.832, 11.015], [0.579, 6.617, 7.519], [10.039, 7.852, 10.06], [6.1, 6.87, 10.192], [9.398, 4.539, 7.296], [5.057, 4.369, 8.146], [8.849, 8.543, 6.141], [2.846, 0.21, 5.569], [8.656, 2.565, 15.23], [0.757, 1.27, 8.833], [10.086, 7.746, 5.42], [2.122, 8.178, 5.94], [8.587, 9.945, 9.782], [7.476, 6.07, 13.862], [7.41, 8.107, 5.508], [7.438, 3.297, 8.522], [4.086, 0.955, 11.623], [5.612, 6.641, 6.755], [1.014, 6.65, 11.83], [9.314, 10.229, 12.288], [5.364, 5.053, 6.715], [-0.006, 3.969, 12.117], [2.875, 1.284, 12.645], [6.166, 9.104, 7.58], [8.04, 3.655, 7.045], [1.648, 2.101, 11.935], [-0.034, 5.323, 9.649], [8.738, 8.407, 9.28], [9.86, 1.13, 8.028], [9.938, 1.837, 15.883], [2.184, 10.443, 13.253], [0.845, 2.714, 9.604], [2.357, 2.89, 5.522], [7.465, 7.524, 9.661], [7.542, 7.002, 12.588], [6.804, 4.389, 6.234], [0.343, 2.748, 11.17], [1.598, 4.3, 7.531], [0.522, 8.127, 14.113], [5.981, 8.136, 6.272], [5.671, 2.579, 10.258], [1.528, 5.65, 5.321], [5.457, 1.024, 10.78], [9.491, 1.085, 6.441], [6.095, 3.822, 9.284], [8.904, 10.156, 5.99], [3.611, 9.394, 7.767], [0.962, 7.053, 6.002], [2.671, 6.614, 14.078], [7.607, 8.578, 12.974], [6.256, 5.247, 10.048], [0.613, 0.127, 10.014], [3.376, 2.242, 13.823], [7.684, 10.177, 12.736], [1.188, 6.816, 13.437], [8.875, 8.168, 7.715], [4.966, 9.235, 8.658], [0.256, 5.11, 8.034], [8.842, 6.333, 11.755], [10.221, 6.439, 10.84], [3.306, 9.262, 6.168], [9.629, 0.235, 10.755], [5.222, 0.059, 9.506], [8.444, 2.309, 6.221], [1.925, 6.578, 23.422], [1.947, 0.203, 19.819], [1.921, 1.329, 23.425], [1.921, 4.97, 16.112], [5.423, 9.018, 23.481], [1.744, 2.66, 19.381], [3.67, 1.368, 21.471], [3.829, 7.983, 17.452], [8.924, 5.207, 21.951], [3.674, 2.622, 23.055], [0.174, 7.87, 23.053], [8.769, 4.198, 18.086], [7.172, 7.871, 23.052], [0.182, 10.155, 18.147], [0.335, 6.792, 19.37], [8.84, 0.201, 19.824], [7.172, 1.371, 21.47], [0.174, 2.62, 23.054], [0.083, 1.351, 19.348], [1.924, 9.019, 23.484], [1.965, 5.404, 19.797], [0.175, 4.092, 21.665], [0.169, 1.37, 21.469], [1.924, 3.77, 23.482], [8.922, 6.575, 23.423], [7.171, 6.621, 21.468], [3.701, 5.344, 17.956], [2.024, 9.322, 18.069], [5.422, 6.577, 23.423], [8.924, 3.766, 23.476], [1.093, 7.476, 17.42], [1.926, 10.457, 21.956], [8.876, 9.268, 17.662], [5.423, 1.328, 23.425], [5.423, 5.207, 21.952], [5.371, 2.727, 19.218], [8.813, 5.454, 19.781], [7.077, 6.772, 19.365], [3.608, 1.607, 19.334], [7.173, 9.344, 21.665], [5.423, 10.457, 21.955], [8.924, 9.015, 23.476], [5.424, 3.769, 23.48], [7.214, 1.583, 19.368], [3.671, 6.618, 21.466], [9.172, 7.916, 16.218], [7.002, 8.134, 17.706], [5.371, 8.058, 19.572], [5.431, 5.561, 19.897], [3.673, 4.092, 21.666], [3.673, 7.869, 23.053], [9.143, 7.894, 19.134], [5.502, 10.301, 16.101], [7.174, 2.622, 23.054], [5.457, 9.496, 18.001], [5.391, 3.849, 17.413], [3.673, 9.342, 21.666], [0.13, 5.208, 18.01], [1.99, 4.2, 18.084], [3.803, 6.807, 19.419], [8.925, 10.457, 21.953], [0.177, 9.343, 21.666], [1.924, 5.207, 21.953], [7.173, 4.093, 21.664], [5.512, 0.235, 19.73], [7.358, 0.462, 14.066], [2.038, 7.986, 19.65], [1.948, 9.869, 16.035], [5.095, 5.472, 15.866], [8.924, 1.325, 23.426], [0.172, 6.618, 21.468], [8.943, 5.095, 16.149], [0.716, 1.818, 14.884], [-0.045, 6.36, 16.074], [6.988, 5.322, 17.899], [3.642, 1.133, 15.778], [6.963, 1.247, 15.86], [1.711, 3.729, 13.901], [8.974, 2.724, 19.541], [-0.18, 2.475, 17.36], [8.854, 4.336, 13.717], [4.931, 7.817, 9.531], [0.264, 5.637, 14.14], [3.463, 2.821, 17.525], [3.43, 6.382, 16.034], [3.644, 0.118, 17.97], [7.296, 2.788, 17.6], [9.502, 0.228, 15.941], [0.742, 10.084, 14.577], [7.337, 0.217, 17.757], [5.516, 2.594, 15.844], [7.155, 6.621, 15.943]]}, "run_times": ["melt and quench of 2 cells with the learned potential PET-MAD, 64 runs (164 atoms): 1,963 to 5,732 s each on 4 vCPUs (AMD EPYC, Intel Xeon).", "r²SCAN relaxation, 127 runs (164 atoms): 104 to 916 s each on 16 vCPUs (AMD EPYC, Intel Xeon).", "HSE06 single point, 4 runs (164 atoms): 477 to 692 s each on 16 vCPUs (AMD EPYC, Intel Xeon)."]}